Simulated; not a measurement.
{"formula": "YZn4", "space_group": "I4/mmm", "property": "plasma frequency and Fermi velocity", "method": {"name": "r²SCAN", "program": "The DFT code and BoltzTraP2 26.3.1", "known_error": "In our tests on 28 metals, its plasma frequencies missed the measured ones by 13% in the median and were mostly too high, most of all in the magnets Fe and FeSn, at 1.7 and 2.6 times the measured."}, "notes": ["BoltzTraP2 interpolated the bands from 210 irreducible k-points. The sums over the Fermi surface are at 300 K, without spin–orbit coupling. The plasma frequency is Drude's, unscreened. All electrons are taken to have one mean free path λ, which isn't calculated. Correlations that make electrons heavier are left out."], "structure": {"cell": {"a": 4.132, "c": 10.347}, "sites": [["Y", "2a", 0, 0, 0], ["Zn", "4d", 0, 0.5, 0.25], ["Zn", "4e", 0, 0, 0.3843]], "relaxed_in": "r²SCAN", "starting_structure": "a calculated one from the Alexandria database"}, "values": {"plasma_frequency_eV": 6.34, "rms_fermi_velocity_1e5_m_per_s": 7.62, "resistivity_times_mean_free_path_1e-16_ohm_m2": 9.77, "lowest_plasma_frequency_eV": 6.28, "highest_plasma_frequency_eV": 6.38, "resistivity_times_mean_free_path_along_best_axis_1e-16_ohm_m2": 9.47, "resistivity_times_mean_free_path_along_worst_axis_1e-16_ohm_m2": 10.4}, "ground_state": {"method": "r²SCAN", "program": "dft", "energy_above_hull_meV_per_atom": 10, "magnetic_order": "none"}, "notes_on_the_results": {"notes": ["The plasma frequency is 6.38 eV in the ab plane and 6.28 along c, with a root mean square of 6.34. On their own k-mesh, these sums have 0.47 states per eV and atom at the Fermi level.", "The resistivity times λ is 9.47 × 10⁻¹⁶ Ω m² in the ab plane and 10.4 along c, with a harmonic mean of 9.77."]}, "run_times": {"this_property": ["r²SCAN single point with band energies, 3 runs (5 atoms, 512 k-points): from 8 s (bands at 89 k-points) to 15 s (bands at 320 k-points) on 4 vCPUs (AMD EPYC), summing to 37 s.", "BoltzTraP2, band interpolation and Boltzmann transport, 2 runs (5 atoms, 5 bands): 10 s (210 irreducible k-points) and 12 s (89 irreducible k-points) on 4 vCPUs (AMD EPYC).", "Together these used 3.9 vCPU-minutes."]}}